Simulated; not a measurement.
{"material": "amorphous Er₂Si₂O₇ on 4H-SiC", "family": "amorphous insulators on GaN and silicon carbide", "design": {"channel": "4H-SiC", "host": "Er", "guest": "Si", "share": 0.5, "nitrogen": 0}, "what": "one cell of amorphous Er₂Si₂O₇", "formula": "Er20O70Si20", "method": "Quenched from the melt with the learned potential PET-MAD, which also gave the vibrations, and relaxed with its cell in r²SCAN (our DFT code). The gap with vibrations is from one snapshot, so its difference from the gap at rest is noisy. A gap is at Γ. It passes over one filled level for every 20 anions, and up to as many empty ones that are spread over fewer than ten atoms. The optical permittivity is from r²SCAN in VASP.", "check_against_measurements": {"summary": "Barriers for holes were compared with 18 photoemission values from three groups, mostly of simple oxides on GaN. A change of insulator within one group's values was 0.63 eV off, against 1.03 eV for predicting no change, but among the metal oxides alone it was hardly better than predicting no change. Barriers for electrons failed the same check (1.6 eV off, no better than no change), and oxynitrides, the interface's own dipole and the other properties are unchecked.", "properties": {"barrier for holes": {"bar": "missed, with an error in a change of 0.63 eV, where 0.5 was allowed and predicting no change gives 1.03", "least_change_taken_as_resolved": "0.65 eV"}}, "failed": {"barrier for electrons": "an error in a change of 1.63 eV, against a bar of 0.50 and 1.60 for predicting no change"}}, "known_limit": "Against 12 measured cases on GaN and SiC, ten of this method's conduction edges were within about 0.8 eV, as often high as low. MgO's was about 3 eV too low, and that of an oxide of Al and Ti 1.5 eV too high. So a change in the barrier for electrons between insulators was no better than predicting none. Where our DFT code holds a lanthanide's 4f shell in the core, it uses pslibrary's PAW files with an added f projector. That projector was set by agreement with VASP, so a repeat in VASP isn't wholly independent.", "caveats": ["The learned potential treated Er as Y. DFT has Er with its 4f shell in the core, so the edges leave out any 4f levels.", "By our own rule, a cell is partly crystallised if its cations' strongest Bragg peak is over half a perfect crystal's. Glassy ones have 0.15 to 0.4 of it, and some lie between.", "The hybrid's gaps of these glasses can miss those of real films by about 2 eV either way. Silica's is 9.9 eV against a measured 8.9 (Afanas'ev and Stesmans, 2000), and MgO's barriers on GaN are 2.3 eV for holes and 0.1 for electrons, against a measured 1.2 and 2.8 (Supardan and colleagues, 2019)."], "quench_ps": 13.8, "partly_crystallised": false, "density_g_cm3": 5.545, "optical_permittivity_zz": 2.913, "gap_ev": {"r2scan": 4.67, "hse06": 5.741, "dielectric_dependent_pbe0": 7.375, "dielectric_dependent_pbe0_with_vibrations": 7.154}, "cations": {"Er": {"anions_around": 6.7, "median_bond_angstrom": 2.304}, "Si": {"anions_around": 4.0, "median_bond_angstrom": 1.629}}, "largest_force_left_ev_angstrom": 0.056, "structure_from_learned_potential": {"lattice_angstrom": [[11.615, 0.0, 0.0], [0.0, 11.615, 0.0], [0.0, 0.0, 11.615]], "sites_fractional": [["Si", 0.7891, 0.9801, 0.1928], ["O", 0.5812, 0.307, 0.8626], ["O", 0.4348, 0.0037, 0.3122], ["Si", 0.6675, 0.223, 0.1881], ["Er", 0.8724, 0.0834, 0.8613], ["Si", 0.5643, 0.6546, 0.8189], ["O", 0.2159, 0.6709, 0.1899], ["Er", 0.3903, 0.9757, 0.5285], ["Er", 0.1152, 0.6945, 0.3451], ["O", 0.6909, 0.4543, 0.418], ["Er", 0.6179, 0.4418, 0.0448], ["O", 0.2961, 0.5225, 0.4502], ["O", 0.4369, 0.8104, 0.4554], ["Er", 0.0719, 0.2517, 0.1194], ["Er", 0.389, 0.6368, 0.0972], ["Er", 0.3264, 0.2451, 0.6533], ["O", 0.1895, 0.7285, 0.5107], ["O", 0.7211, 0.3527, 0.1849], ["Er", 0.1513, 0.3965, 0.4052], ["O", 0.2171, 0.622, 0.9822], ["O", 0.8855, 0.7712, 0.9688], ["O", 0.2431, 0.0544, 0.4198], ["O", 0.0124, 0.6096, 0.1045], ["Si", 0.0492, 0.2516, 0.809], ["O", 0.9009, 0.9508, 0.1099], ["O", 0.6947, 0.1118, 0.8996], ["Er", 0.1744, 0.9962, 0.8287], ["O", 0.0604, 0.5174, 0.6756], ["O", 0.5662, 0.5144, 0.853], ["O", 0.2042, 0.3658, 0.029], ["O", 0.4463, 0.7104, 0.8796], ["O", 0.7929, 0.26, 0.4052], ["O", 0.837, 0.9903, 0.3247], ["O", 0.8624, 0.5973, 0.4576], ["Si", 0.3371, 0.762, 0.8007], ["Si", 0.5299, 0.4023, 0.7693], ["O", 0.0877, 0.8107, 0.0672], ["O", 0.4511, 0.367, 0.3935], ["O", 0.8085, 0.5371, 0.0088], ["O", 0.4364, 0.8027, 0.187], ["Er", 0.8542, 0.4456, 0.3137], ["O", 0.001, 0.2864, 0.3304], ["O", 0.8394, 0.9638, 0.733], ["O", 0.4154, 0.4377, 0.0771], ["Si", 0.3772, 0.925, 0.2132], ["Si", 0.9712, 0.8697, 0.0166], ["O", 0.5802, 0.2033, 0.2935], ["O", 0.4589, 0.1247, 0.9234], ["Si", 0.5856, 0.1839, 0.9334], ["O", 0.4313, 0.5752, 0.271], ["Er", 0.3772, 0.6753, 0.5671], ["O", 0.831, 0.5063, 0.6824], ["O", 0.3909, 0.3972, 0.7608], ["Er", 0.6185, 0.2965, 0.4678], ["O", 0.0005, 0.2249, 0.9388], ["O", 0.9497, 0.1338, 0.5083], ["Si", 0.9231, 0.8836, 0.6634], ["O", 0.3792, 0.9945, 0.0919], ["O", 0.0426, 0.1251, 0.7488], ["O", 0.9535, 0.3712, 0.5245], ["O", 0.6823, 0.7019, 0.8733], ["O", 0.9516, 0.3966, 0.1227], ["O", 0.136, 0.1037, 0.2197], ["Er", 0.7322, 0.7177, 0.077], ["O", 0.8911, 0.8926, 0.5271], ["O", 0.5921, 0.3924, 0.6456], ["O", 0.9265, 0.7822, 0.3388], ["O", 0.5091, 0.5827, 0.4675], ["O", 0.1745, 0.3058, 0.7879], ["Er", 0.5417, 0.7309, 0.3298], ["Si", 0.9243, 0.913, 0.3963], ["Si", 0.8181, 0.69, 0.3663], ["Si", 0.9239, 0.2495, 0.4437], ["O", 0.7518, 0.1126, 0.1639], ["O", 0.5796, 0.616, 0.0893], ["Er", 0.1992, 0.4795, 0.8546], ["Si", 0.3129, 0.3512, 0.1153], ["O", 0.2342, 0.112, 0.9598], ["Er", 0.1112, 0.0813, 0.564], ["O", 0.2466, 0.8332, 0.8726], ["Er", 0.3913, 0.1913, 0.3311], ["O", 0.0067, 0.9608, 0.9193], ["O", 0.2748, 0.0634, 0.6703], ["O", 0.0046, 0.5088, 0.9091], ["Er", 0.69, 0.5715, 0.554], ["Si", 0.1323, 0.6772, 0.0787], ["O", 0.0599, 0.9481, 0.3828], ["Er", 0.1049, 0.7056, 0.6634], ["O", 0.3774, 0.8312, 0.686], ["O", 0.4528, 0.1601, 0.52], ["O", 0.1958, 0.2593, 0.5312], ["O", 0.7903, 0.6296, 0.2427], ["O", 0.5935, 0.235, 0.0653], ["O", 0.0466, 0.531, 0.3431], ["O", 0.6988, 0.8765, 0.1777], ["Si", 0.9482, 0.4335, 0.6534], ["O", 0.2712, 0.6444, 0.7457], ["O", 0.7034, 0.743, 0.4245], ["O", 0.5539, 0.6572, 0.6817], ["Si", 0.4216, 0.5023, 0.3887], ["Si", 0.1679, 0.0069, 0.3094], ["Er", 0.8558, 0.6277, 0.8322], ["O", 0.2563, 0.3433, 0.246], ["O", 0.0648, 0.9069, 0.6679], ["O", 0.9484, 0.3262, 0.7449], ["Si", 0.3563, 0.1104, 0.0202], ["O", 0.9195, 0.7475, 0.7017], ["O", 0.3653, 0.2166, 0.1151], ["O", 0.2412, 0.901, 0.254], ["Si", 0.9455, 0.5044, 0.0375]]}, "structure_after_r2scan": {"lattice_angstrom": [[11.335, -0.068, 0.207], [-0.068, 11.55, 0.093], [0.207, 0.093, 11.503]], "sites_fractional": [["Si", 0.7732, 0.9633, 0.2015], ["O", 0.5884, 0.3133, 0.8632], ["O", 0.4299, 0.0181, 0.2828], ["Si", 0.6627, 0.2172, 0.1861], ["Er", 0.8691, 0.0826, 0.8626], ["Si", 0.57, 0.6611, 0.8174], ["O", 0.2234, 0.6683, 0.1915], ["Er", 0.3937, 0.9798, 0.5416], ["Er", 0.1405, 0.6798, 0.3605], ["O", 0.6774, 0.4566, 0.4039], ["Er", 0.6273, 0.4405, 0.0409], ["O", 0.2811, 0.5458, 0.4329], ["O", 0.4463, 0.825, 0.4509], ["Er", 0.0776, 0.2442, 0.111], ["Er", 0.4001, 0.6364, 0.0957], ["Er", 0.3256, 0.2503, 0.6482], ["O", 0.1963, 0.7455, 0.5267], ["O", 0.7286, 0.343, 0.1777], ["Er", 0.1492, 0.3943, 0.3986], ["O", 0.2307, 0.6238, 0.9821], ["O", 0.9014, 0.7571, 0.9579], ["O", 0.2506, 0.046, 0.4289], ["O", 0.0176, 0.6055, 0.1025], ["Si", 0.0435, 0.2585, 0.8082], ["O", 0.8801, 0.9163, 0.1133], ["O", 0.6882, 0.1084, 0.8944], ["Er", 0.1683, 0.0013, 0.8288], ["O", 0.0534, 0.5331, 0.6726], ["O", 0.5648, 0.5194, 0.8521], ["O", 0.2107, 0.3645, 0.0259], ["O", 0.4495, 0.721, 0.8827], ["O", 0.789, 0.2657, 0.414], ["O", 0.8293, 0.9763, 0.3284], ["O", 0.8595, 0.5813, 0.4538], ["Si", 0.339, 0.7615, 0.7994], ["Si", 0.5297, 0.4063, 0.7712], ["O", 0.0949, 0.8106, 0.0675], ["O", 0.4301, 0.3727, 0.4105], ["O", 0.8141, 0.5296, 0.0084], ["O", 0.4368, 0.8027, 0.1815], ["Er", 0.853, 0.4393, 0.3094], ["O", 0.0018, 0.2818, 0.3329], ["O", 0.8309, 0.9565, 0.7472], ["O", 0.4253, 0.437, 0.0738], ["Si", 0.3725, 0.9242, 0.2008], ["Si", 0.9736, 0.8601, 0.0164], ["O", 0.5704, 0.2129, 0.2952], ["O", 0.4496, 0.1324, 0.9153], ["Si", 0.5814, 0.1862, 0.9303], ["O", 0.4464, 0.577, 0.2667], ["Er", 0.3808, 0.6902, 0.5658], ["O", 0.8207, 0.506, 0.68], ["O", 0.3879, 0.3939, 0.7696], ["Er", 0.6073, 0.2991, 0.465], ["O", 0.9928, 0.228, 0.9405], ["O", 0.942, 0.1391, 0.5256], ["Si", 0.9165, 0.8823, 0.669], ["O", 0.3616, 0.9828, 0.0712], ["O", 0.0385, 0.1292, 0.7512], ["O", 0.9594, 0.3748, 0.5242], ["O", 0.6917, 0.7026, 0.8712], ["O", 0.9614, 0.3905, 0.1242], ["O", 0.1552, 0.11, 0.2288], ["Er", 0.7444, 0.7151, 0.0757], ["O", 0.8791, 0.8955, 0.5348], ["O", 0.5869, 0.3964, 0.6416], ["O", 0.9428, 0.7759, 0.3513], ["O", 0.5024, 0.5882, 0.4697], ["O", 0.1726, 0.312, 0.7809], ["Er", 0.5506, 0.7412, 0.3233], ["Si", 0.9223, 0.9071, 0.403], ["Si", 0.8279, 0.6821, 0.3648], ["Si", 0.9216, 0.2516, 0.4518], ["O", 0.7382, 0.0964, 0.1673], ["O", 0.5908, 0.6145, 0.0816], ["Er", 0.2143, 0.4773, 0.8576], ["Si", 0.319, 0.35, 0.1132], ["O", 0.2179, 0.1192, 0.9631], ["Er", 0.1081, 0.084, 0.5658], ["O", 0.2191, 0.8223, 0.8432], ["Er", 0.3781, 0.1916, 0.3347], ["O", 0.0027, 0.9679, 0.9305], ["O", 0.2722, 0.0706, 0.6754], ["O", 0.0176, 0.5036, 0.9064], ["Er", 0.6839, 0.5665, 0.5482], ["Si", 0.1402, 0.6759, 0.081], ["O", 0.054, 0.9638, 0.3929], ["Er", 0.1135, 0.7199, 0.685], ["O", 0.3887, 0.8401, 0.6888], ["O", 0.4528, 0.1613, 0.5207], ["O", 0.1986, 0.2569, 0.5236], ["O", 0.8036, 0.6302, 0.2372], ["O", 0.5906, 0.2313, 0.0637], ["O", 0.0477, 0.5291, 0.339], ["O", 0.678, 0.8589, 0.1965], ["Si", 0.9457, 0.4413, 0.6504], ["O", 0.2871, 0.6389, 0.7425], ["O", 0.7094, 0.7361, 0.4231], ["O", 0.5591, 0.6641, 0.6793], ["Si", 0.4165, 0.5103, 0.388], ["Si", 0.1732, 0.0058, 0.3173], ["Er", 0.8606, 0.6172, 0.828], ["O", 0.2619, 0.3469, 0.2457], ["O", 0.0598, 0.9153, 0.6721], ["O", 0.9426, 0.3326, 0.7448], ["Si", 0.3451, 0.1107, 0.0168], ["O", 0.9208, 0.7448, 0.7019], ["O", 0.3621, 0.2122, 0.114], ["O", 0.2367, 0.8942, 0.2595], ["Si", 0.9545, 0.4987, 0.0363]]}, "run_times": ["r²SCAN and HSE06 on the channel's crystal in our DFT code (8 atoms): 8 s on 16 vCPUs (Intel Xeon).", "melt, quench and vibrations of the glass with PET-MAD, 6 runs (110 atoms): 1,765 to 1,879 s each on 4 vCPUs (AMD EPYC).", "r²SCAN relaxation of the glass in our DFT code, 6 runs (110 atoms): 159 to 420 s each on 16 vCPUs (AMD EPYC, Intel Xeon).", "levels of the glass in our DFT code, once with HSE06 and twice with dielectric-dependent PBE0, 6 runs (110 atoms): 327 to 532 s each on 16 vCPUs (AMD EPYC, Intel Xeon).", "melt and quench of the insulator on the channel with PET-MAD, 10 runs (279 atoms): 1,216 to 1,776 s each on 16 vCPUs (AMD EPYC).", "r²SCAN relaxation of the stack in our DFT code, 10 runs (375 atoms): 235 to 571 s each on 16 vCPUs (AMD EPYC, Intel Xeon)."]}